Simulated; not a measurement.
{"formula": "Tl2Hg2PdBr8", "space_group": "C2/m", "property": "Bader charges", "method": {"name": "r²SCAN+rVV10, with Bader's analysis of the density", "program": "our DFT code", "known_error": "In our tests on over 100 crystals, our DFT code's and VASP's mean charges of an element differed by 0.01 e in the median, and by about 0.3 e at most, in perchlorates, where our DFT code's match a calculation with all the electrons."}, "notes": ["Sites are numbered by element in the order of the structure's list, and are given only where an element's atoms differ by 0.05 e or more.", "A Bader charge is not an oxidation state: in a salt it's usually smaller, and in an alloy it also counts how the atoms share the space.", "Our own script averages the atoms' charges, and gives any maximum of the density on a bond between two like atoms of a non-metal or metalloid to those atoms.", "The values leave out spin–orbit coupling.", "The remaining notes are on the crystal's structure and ground state.", "In our tests on compounds of Rh, Ir, Pd, Pt or Au with oxygen or a halogen, the gap in r²SCAN+rVV10 was typically 30 to 50% narrower than HSE06's, which may itself be too wide."], "caution": "The crystal's structure or ground state is in some doubt; see the notes after the results.", "structure": {"cell": {"a": 11.739, "b": 7.005, "c": 9.933, "beta": 107.81}, "sites": [["Tl", "4i", 0.4005, 0, 0.1661], ["Hg", "4i", 0.1337, 0, 0.4009], ["Pd", "2a", 0, 0, 0], ["Br", "4i", 0.0873, 0, 0.6992], ["Br", "4i", 0.3536, 0, 0.5058], ["Br", "8j", 0.141, 0.2439, 0.1283]], "relaxed_in": "r²SCAN+rVV10", "starting_structure": "a calculated one, made by putting other elements into a structure from the Materials Project or the Crystallography Open Database and relaxing it with the learned potential PET-OMat"}, "values": {"mean_charges_e": {"Tl": 0.72, "Hg": 0.71, "Pd": 0.46, "Br": -0.42}, "charges_of_unlike_sites_e": {"Br1": -0.37, "Br2": -0.4, "Br3": -0.45}, "mean_basin_volumes_Å3": {"Tl": 30.4, "Hg": 23.8, "Pd": 18.8, "Br": 32.7}}, "ground_state": {"method": "r²SCAN+rVV10", "program": "our DFT code", "energy_above_hull_meV_per_atom": 0, "magnetic_order": "none"}, "notes_on_the_results": {"notes": ["The remaining notes are on the crystal's structure and ground state.", "The crystal's strongest bonds, judged by their lengths, formed layers before its relaxation, and now form a three-dimensional network."]}, "run_times": {"this_property": ["Our DFT code, r²SCAN+rVV10 single point with Bader charges (13 atoms, 108 k-points): 15 s on 16 vCPUs (Intel Xeon)."]}}